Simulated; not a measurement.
{"property": "energy of a planar fault in a random alloy", "host": "Ti", "host_structure": "hcp", "alloy": "none", "fault": "I2 stacking fault on (0 0 0 1)", "series": ["The I2 stacking fault on (0 0 0 1) in hcp Ti(1−x)Al(x)", "The I2 stacking fault on (0 0 0 1) in hcp Ti(1−x)Zr(x)"], "definition": "The energy is the excess over the same cell before it slips, for each unit of area. This is a pure end of the alloys' series, in their cell and settings, which are less converged than those of a pure crystal's own record.", "method": "r²SCAN, with plane waves and PAW, in a leaning periodic cell of 72 atoms with no vacuum, and one fault in its 14 Å. Its volume and c/a and atoms were relaxed. After each slip the atoms and the cell's height relaxed again. The plane waves faded out smoothly about a cutoff of 360 eV, with Gaussian smearing of 0.2 eV, and energies are taken to zero width. It was relaxed on 3×3×2 k-points, and its energy is on 5×5×4. The DFT code's search for lower electronic states ran on each final structure, on the coarser mesh, and included magnetic ones. PBEsol and RPBE repeated it as single points on r²SCAN's structures, at 330 and 330 eV. The structures were scaled by 0.989 for PBEsol and 1.011 for RPBE, which brings the pure host to that functional's own volume. There is no spin–orbit coupling, and no vibration or temperature.", "known_errors": "The changes from the pure host missed their check against six measured alloys, of Cu, Ag, Ni and Ge. All fell, as measured, but five fell too far, and the median error was 91% (19 mJ/m²). In Cu that can take the energy below zero, where the measured ones stay positive. The one semiconductor was GeSi, whose measured change is within its own error. Real alloys needn't be random. Denser k-meshes moved three metallic alloys' energies by about 2 mJ/m² or less, which is up to a third of a small one. Six pure metals in this short cell were within 3 mJ/m² of their own records, which is 16% for Ag. Dilute cells from different seeds can be alike, and then understate the error. ", "fault_energy_mJ_per_m2": {"r2SCAN": 345, "PBEsol": 326, "RPBE": 297}, "agreement": "The methods agree on the sign. They span 48, or 15% of their mean size.", "at_the_fault_r2SCAN": {"on_the_coarser_mesh_mJ_per_m2": 325, "expansion_along_the_normal_ang": 0.09, "bonds_across_a_plane": {"Ti–Ti": {"count": 36.0, "mean_ang": 2.896}}}, "before_the_slip_r2SCAN": {"a_ang": 2.936, "c_ang": 4.636, "a_over_the_host's": 1.0002, "bonds_in_the_cell": {"Ti–Ti": {"count": 432.0, "mean_ang": 2.904}}, "cell_ang": [[8.809, -5.086, 0.0], [0.0, 10.172, 0.0], [0.0, 0.0, 13.909]], "atoms_ang": ["Ti 1.468 0.848 1.159", "Ti 2.936 3.391 1.159", "Ti 4.405 0.848 1.159", "Ti 5.873 3.391 1.159", "Ti 7.341 0.848 1.159", "Ti 0.000 8.477 1.159", "Ti 1.468 5.934 1.159", "Ti 2.936 -1.695 1.159", "Ti 4.405 5.934 1.159", "Ti 5.873 -1.695 1.159", "Ti 7.341 -4.238 1.159", "Ti 0.000 3.391 1.159", "Ti 2.936 1.695 3.477", "Ti 4.405 4.238 3.477", "Ti 5.873 1.695 3.477", "Ti 7.341 4.238 3.477", "Ti 0.000 6.782 3.477", "Ti 1.468 -0.848 3.477", "Ti 2.936 6.782 3.477", "Ti 4.405 -0.848 3.477", "Ti 5.873 -3.391 3.477", "Ti 7.341 -0.848 3.477", "Ti 0.000 1.695 3.477", "Ti 1.468 4.238 3.477", "Ti 1.468 0.848 5.795", "Ti 2.936 3.391 5.795", "Ti 4.405 0.848 5.795", "Ti 5.873 3.391 5.795", "Ti 7.341 0.848 5.795", "Ti 0.000 8.477 5.795", "Ti 1.468 5.934 5.795", "Ti 2.936 -1.695 5.795", "Ti 4.405 5.934 5.795", "Ti 5.873 -1.695 5.795", "Ti 7.341 -4.238 5.795", "Ti 0.000 3.391 5.795", "Ti 2.936 1.695 8.114", "Ti 4.405 4.238 8.114", "Ti 5.873 1.695 8.114", "Ti 7.341 4.238 8.114", "Ti 0.000 6.782 8.114", "Ti 1.468 -0.848 8.114", "Ti 2.936 6.782 8.114", "Ti 4.405 -0.848 8.114", "Ti 5.873 -3.391 8.114", "Ti 7.341 -0.848 8.114", "Ti 0.000 1.695 8.114", "Ti 1.468 4.238 8.114", "Ti 1.468 0.848 10.432", "Ti 2.936 3.391 10.432", "Ti 4.405 0.848 10.432", "Ti 5.873 3.391 10.432", "Ti 7.341 0.848 10.432", "Ti 0.000 8.477 10.432", "Ti 1.468 5.934 10.432", "Ti 2.936 -1.695 10.432", "Ti 4.405 5.934 10.432", "Ti 5.873 -1.695 10.432", "Ti 7.341 -4.238 10.432", "Ti 0.000 3.391 10.432", "Ti 2.936 1.695 12.750", "Ti 4.405 4.238 12.750", "Ti 5.873 1.695 12.750", "Ti 7.341 4.238 12.750", "Ti 0.000 6.782 12.750", "Ti 1.468 -0.848 12.750", "Ti 2.936 6.782 12.750", "Ti 4.405 -0.848 12.750", "Ti 5.873 -3.391 12.750", "Ti 7.341 -0.848 12.750", "Ti 0.000 1.695 12.750", "Ti 1.468 4.238 12.750"]}, "run_times": ["r²SCAN relaxation of the perfect crystal, in the DFT code (2 atoms): 17 s on 8 vCPUs (AMD EPYC).", "r²SCAN relaxation and single point of the perfect alloy, in the DFT code (72 atoms): 724 s on 16 vCPUs (Intel Xeon).", "r²SCAN relaxation and single point of the alloy, slipped on one plane, in the DFT code (72 atoms): 1,029 s on 16 vCPUs (Intel Xeon).", "PBEsol search for the perfect crystal's volume, in the DFT code (2 atoms): 5 s on 8 vCPUs (AMD EPYC).", "PBEsol single points on r²SCAN's structures, in the DFT code, 2 runs (72 atoms): 44 to 101 s each on 16 vCPUs (AMD EPYC).", "RPBE search for the perfect crystal's volume, in the DFT code (2 atoms): 7 s on 8 vCPUs (AMD EPYC).", "RPBE single points on r²SCAN's structures, in the DFT code, 2 runs (72 atoms): 87 to 166 s each on 16 vCPUs (Intel Xeon)."]}